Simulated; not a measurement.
{"formula": "La2Pt3", "space_group": "Cmce", "property": "electric field gradients and quadrupole couplings", "method": {"name": "r²SCAN", "program": "dft", "known_error": "These runs use's own PAW data, which differ from the ground state's."}, "notes": ["The gradients are for atoms at rest. Vzz is the tensor's principal value of largest size. A coupling is the size of eQVzz/h, for the isotope's tabulated quadrupole moment Q (Stone, IAEA, INDC(NDS)-0833, 2021). A site's number counts its element's sites in the structure's order.", "Spin–orbit coupling is left out, which can move the gradients at and beside Pt. In our tests it moved some heavy elements' by next to nothing, and Bi's in Bi₂Se₃ by over half."], "caution": "Some of these results are doubtful; see the notes after them.", "values": {"sites": {"La": {"Vzz_1e21_V_per_m2": -5.2, "asymmetry": 0.95, "isotope": "139La", "quadrupole_coupling_size_MHz": 25.9, "highest_NQR_line_MHz": 5.01}, "Pt1": {"Vzz_1e21_V_per_m2": -30.2, "asymmetry": 0.98}, "Pt2": {"Vzz_1e21_V_per_m2": 41.7, "asymmetry": 0.63, "Vzz_axis": "along b"}}}, "structure": {"cell": {"a": 5.598, "b": 9.366, "c": 8.653}, "sites": [["La", "8f", 0, 0.1577, 0.4065], ["Pt", "4a", 0, 0, 0], ["Pt", "8e", 0.25, 0.4034, 0.25]], "relaxed_in": "r²SCAN", "starting_structure": "a calculated one from the Alexandria database"}, "ground_state": {"method": "r²SCAN", "program": "dft", "energy_above_hull_meV_per_atom": 40, "magnetic_order": "none"}, "notes_on_the_results": {"notes": ["By Löwdin's projections in the DFT code, Pt1's d orbitals hold 9.02 electrons, and dxy + dx²−y² − (dxz + dyz)/2 − dz² is +0.11, with z along the axis of Vzz; Pt2's d orbitals hold 8.95 electrons, and dxy + dx²−y² − (dxz + dyz)/2 − dz² is −0.08, with z along the axis of Vzz. These counts move charge from anions to cations, so they compare only between sites with like neighbours, and to about 0.03 electron. A positive imbalance makes Vzz more positive, but uneven p orbitals, which aren't counted, often outweigh it.", "The gradient at Pt1 and Pt2 is what is left of large parts that cancel.", "At La, a coarser mesh of k-points may change the gradient by up to a quarter, or by 0.04 × 10²¹ V/m² where it is small.", "We haven't compared a gradient at Pt1 and Pt2 with measurement, so the known error doesn't cover it.", "Where the asymmetry is near 1, Vzz's sign and axis say little."]}, "run_times": {"this_property": ["r²SCAN single point with electric field gradients (10 atoms, 2,048 k-points): 2.1 min on 16 vCPUs (Intel Xeon).", "r²SCAN single point with electric field gradients on a coarser k-mesh as a check (10 atoms, 1,008 k-points): 2.8 min on 4 vCPUs (Intel Xeon).", "r²SCAN single point (10 atoms, 384 k-points): 75 s on 4 vCPUs (Intel Xeon).", "Together these used 50 vCPU-minutes."]}}